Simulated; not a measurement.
{"material": "amorphous SiO₂/largely crystalline HfO₂ with an oxide layer of 75% Te and 25% Sr", "family": "dipole layers between amorphous silica and largely crystalline hafnia", "design": {"dopant": "Sr", "codopant": "Te", "share": 75}, "added_cations_1e14_per_cm2": {"Sr": 1.81, "Te": 5.44}, "method": "Learned potentials made this structure. NEP89 quenched the two films, and PET-MAD relaxed them, and then, with every mass set to 25 u, melted the middle of the stack at 5000 K, held it at 3200 K for 4.5 ps, cooled it to 1400 K in 9 ps and then to 100 K, and relaxed it. r²SCAN at 500 eV (PAW, Γ point, dipole correction) then relaxed it for up to 12 steps, towards 0.12 eV/Å. Atoms tagged 0 stayed where the potentials put them, and those tagged 2 moved as one body. The undoped stacks' and crystalline oxides' values were calculated beforehand in the DFT code, with the same PAW files. A threshold shift is the vacuum step of a blank, which is the same stack with a layer of HfO₂, less this stack's.", "check_against_measurements": "This method missed its check: for six elements, differences between mean shifts were 0.32 V off, where 0.25 was allowed and predicting no change gives 0.44. That supports a large change's direction, and not its size. The other quantities are unchecked. Measured with Sr alone, in other stacks: the most negative of five caps of unknown dose (Kirsch et al., Applied Physics Letters, 2008), whose shifts were 0.25 to 0.6 V in size (Sivasubramani et al., VLSI Symposium 2007). No measured shift was compared for Te.", "limits": "There is no silicon channel, gate metal or fixed charge, and the layer was put at the interface by hand. The potentials have no explicit long-range electrostatics. PET-MAD's energies favour large dipoles more than r²SCAN's do, so it probably exaggerates differences between layers. The slab's free faces can set its gap. The melt's height is fixed by an assumed volume for each oxide, which the added thickness mostly repeats.", "note": "This is one small glass. Its step scatters from glass to glass by 0.6 to 1.2 V, depending on the layer, so only the mean of many is a prediction. A state's shares are as the DFT code divides it among the atoms, and another division would give other shares.", "zero_of_the_shifts": "The blank only adds HfO₂ to HfO₂, which should shift nothing, yet its vacuum step lies 0.26 ± 0.05 V from that of the stack with no layer, for an unknown cause. So the zero of these shifts is unsure by about that much, and those from the blank were mostly more negative than the measured ones.", "threshold_shift_of_all_cells_V": {"mean": -0.873, "standard_error": 0.079, "cells": 127, "mean_from_the_stack_with_no_layer": -0.61}, "r2SCAN": {"vacuum_step_hafnia_less_silica_eV": -0.246, "slab_gap_eV": 3.086, "highest_filled_state_shares": {"O": 0.93, "Si": 0.0, "Hf": 0.05, "Te": 0.02, "Sr": 0.0}, "lowest_empty_state_shares": {"O": 0.47, "Si": 0.01, "Hf": 0.02, "Te": 0.49, "Sr": 0.01}, "threshold_shift_V": -0.705, "largest_force_left_eV_per_angstrom": 0.098, "dopants": {"Sr": {"effective_coordination_number": 6.82, "oxygen_bond_angstrom": 2.625, "share_of_its_oxygens_on_Si": 0.15, "share_of_its_oxygens_on_Hf": 0.69}, "Te": {"effective_coordination_number": 3.09, "oxygen_bond_angstrom": 1.903, "share_of_its_oxygens_on_Si": 0.22, "share_of_its_oxygens_on_Hf": 0.56}}, "Si_O_Si_bridges": 45, "oxygens_on_one_Si": 6, "O_O_bonds": 0}, "structure_from_the_learned_potentials": {"cell_angstrom": [10.5, 10.5, 30.0], "elements": "O O O O Si O O Si O O O Si O O Si O O Si O O O O O O O O O O Si O Si O Si O O Si O Si O O O O Si O Si O O Si O O Si Si Si O O Si O O O O O Si Si O Si Si O Si Si Si O O O O O O O O O O Hf Hf Hf Hf Hf O Hf O O Hf Hf O O O O O O O O Hf O O O Hf Hf O Hf O O Hf Hf O Hf O O Hf O O O O O O Hf O O Hf Hf Hf O O Hf Hf Hf O Hf O O O O O O O O O Te O O O O Te O Sr Te O O O Te Sr O O O O Te O O Te", "tags": "0100001010110000100011001011011001110111011010101010100011111110001101102121212122212111221212222211221212211112222121111221121121112222111112211111111111111111111111", "positions_angstrom": [[1.927, 1.31, 7.799], [6.551, 4.897, 10.505], [3.949, 4.829, 6.028], [0.362, 1.265, 5.678], [1.901, 1.433, 6.166], [4.692, 8.739, 5.544], [9.158, 0.705, 16.854], [2.369, 4.428, 6.158], [0.931, 1.277, 12.662], [0.579, 6.617, 7.602], [1.013, 3.185, 14.932], [2.735, 5.344, 12.186], [9.398, 4.539, 7.379], [5.057, 4.369, 8.229], [8.849, 8.543, 6.224], [2.846, 0.21, 5.652], [0.902, 9.221, 12.103], [0.757, 1.27, 8.916], [10.086, 7.746, 5.503], [2.122, 8.178, 6.023], [6.256, 6.704, 12.409], [1.104, 5.716, 12.137], [7.41, 8.107, 5.591], [7.438, 3.297, 8.604], [5.199, 2.647, 10.025], [5.612, 6.641, 6.838], [4.773, 7.818, 9.511], [2.188, 8.108, 10.107], [5.364, 5.053, 6.798], [10.148, 3.582, 11.98], [4.836, 7.302, 13.103], [6.166, 9.104, 7.662], [8.04, 3.655, 7.127], [1.948, 9.899, 14.493], [0.022, 5.104, 9.738], [8.637, 8.325, 9.395], [9.86, 1.13, 8.111], [0.885, 10.266, 13.333], [4.965, 8.122, 14.474], [0.822, 2.352, 10.104], [2.357, 2.89, 5.605], [8.067, 9.796, 9.808], [7.286, 6.169, 11.209], [6.804, 4.389, 6.317], [0.062, 2.093, 11.532], [1.598, 4.3, 7.614], [4.093, 8.195, 11.962], [5.981, 8.136, 6.354], [6.767, 1.104, 11.3], [1.528, 5.65, 5.403], [5.252, 1.239, 10.797], [9.491, 1.085, 6.524], [6.082, 3.822, 9.37], [8.904, 10.156, 6.072], [3.611, 9.394, 7.85], [0.962, 7.053, 6.085], [5.394, 8.925, 17.26], [10.069, 8.128, 10.136], [7.592, 7.253, 10.028], [0.948, 10.354, 9.701], [4.283, 1.316, 12.108], [8.041, 0.166, 11.169], [3.599, 7.516, 10.569], [8.875, 8.168, 7.798], [4.966, 9.235, 8.741], [0.256, 5.11, 8.117], [3.392, 5.916, 10.809], [10.263, 5.091, 11.351], [3.306, 9.262, 6.251], [0.897, 8.974, 10.498], [4.989, 10.478, 9.792], [8.444, 2.309, 6.304], [2.625, 6.58, 24.534], [2.95, 3.375, 17.196], [2.621, 1.331, 24.537], [4.748, 5.71, 18.621], [6.123, 9.021, 24.593], [9.531, 2.727, 20.596], [4.37, 1.371, 22.583], [2.688, 9.764, 17.694], [9.624, 5.209, 23.063], [4.373, 2.624, 24.167], [0.874, 7.873, 24.165], [3.981, 9.332, 16.014], [7.872, 7.874, 24.165], [1.0, 5.877, 15.864], [9.795, 4.29, 19.191], [9.565, 0.205, 20.936], [7.872, 1.373, 22.582], [0.873, 2.623, 24.166], [0.722, 1.524, 20.479], [2.624, 9.021, 24.597], [7.92, 1.445, 14.119], [0.875, 4.095, 22.777], [0.869, 1.372, 22.581], [2.624, 3.772, 24.595], [9.622, 6.578, 24.535], [7.87, 6.623, 22.58], [6.331, 2.774, 20.607], [4.542, 6.605, 20.392], [6.121, 6.58, 24.535], [9.623, 3.769, 24.588], [2.993, 5.377, 20.783], [2.626, 10.459, 23.068], [9.434, 9.645, 18.384], [6.123, 1.331, 24.537], [6.123, 5.21, 23.064], [10.485, 8.563, 16.877], [9.491, 5.39, 20.932], [8.044, 6.725, 20.422], [5.8, 9.542, 19.121], [7.873, 9.346, 22.777], [6.123, 10.46, 23.067], [9.624, 9.018, 24.588], [6.124, 3.771, 24.592], [7.902, 1.434, 20.46], [4.371, 6.621, 22.578], [3.674, 6.067, 13.366], [4.587, 3.342, 14.537], [3.946, 8.504, 19.772], [6.175, 5.436, 20.889], [4.373, 4.094, 22.778], [4.373, 7.872, 24.165], [4.445, 3.225, 19.145], [2.686, 7.698, 16.049], [7.874, 2.624, 24.166], [6.264, 4.246, 19.064], [4.615, 2.151, 17.215], [4.373, 9.344, 22.778], [2.556, 2.583, 20.69], [2.468, 4.053, 19.202], [4.507, 1.777, 20.551], [9.625, 10.459, 23.065], [0.877, 9.346, 22.778], [2.624, 5.209, 23.065], [7.873, 4.096, 22.776], [6.022, 0.227, 20.943], [6.34, 7.893, 20.129], [7.97, 5.393, 18.864], [7.664, 10.416, 18.978], [0.608, 0.106, 18.894], [9.624, 1.327, 24.538], [0.872, 6.62, 22.58], [7.919, 2.67, 18.592], [10.272, 4.494, 15.286], [10.007, 10.058, 14.211], [2.865, 3.74, 12.305], [0.834, 2.766, 18.867], [5.939, 3.708, 17.083], [8.098, 10.157, 14.287], [9.763, 3.975, 17.006], [1.255, 1.449, 16.745], [7.875, 2.192, 16.665], [2.473, 0.025, 20.723], [4.625, 0.764, 18.795], [9.314, 1.136, 11.232], [3.4, 2.334, 13.571], [4.037, 5.35, 16.124], [8.814, 5.769, 11.743], [8.0, 9.61, 12.427], [3.804, 0.826, 15.882], [0.946, 5.303, 18.919], [2.142, 9.127, 19.384], [9.14, 8.049, 19.434], [6.379, 1.078, 16.683], [0.926, 7.843, 15.42]]}, "structure_after_r2SCAN": {"cell_angstrom": [10.5, 10.5, 30.0], "elements": "O O O O Si O O Si O O O Si O O Si O O Si O O O O O O O O O O Si O Si O Si O O Si O Si O O O O Si O Si O O Si O O Si Si Si O O Si O O O O O Si Si O Si Si O Si Si Si O O O O O O O O O O Hf Hf Hf Hf Hf O Hf O O Hf Hf O O O O O O O O Hf O O O Hf Hf O Hf O O Hf Hf O Hf O O Hf O O O O O O Hf O O Hf Hf Hf O O Hf Hf Hf O Hf O O O O O O O O O Te O O O O Te O Sr Te O O O Te Sr O O O O Te O O Te", "tags": "0100001010110000100011001011011001110111011010101010100011111110001101102121212122212111221212222211221212211112222121111221121121112222111112211111111111111111111111", "positions_angstrom": [[1.927, 1.31, 7.799], [6.572, 4.822, 10.496], [3.949, 4.829, 6.028], [0.362, 1.265, 5.678], [1.901, 1.433, 6.166], [4.692, 8.739, 5.544], [9.484, 0.611, 16.52], [2.369, 4.428, 6.158], [1.047, 1.178, 12.57], [0.579, 6.617, 7.602], [1.06, 3.083, 14.686], [2.801, 5.23, 12.052], [9.398, 4.539, 7.379], [5.057, 4.369, 8.229], [8.849, 8.543, 6.224], [2.846, 0.21, 5.652], [1.153, 9.112, 11.972], [0.757, 1.27, 8.916], [10.086, 7.746, 5.503], [2.122, 8.178, 6.023], [6.324, 6.657, 12.278], [1.166, 5.606, 12.083], [7.41, 8.107, 5.591], [7.438, 3.297, 8.604], [5.233, 2.58, 10.005], [5.612, 6.641, 6.838], [4.802, 7.763, 9.41], [2.205, 8.011, 9.885], [5.364, 5.053, 6.798], [10.161, 3.504, 11.97], [4.892, 7.216, 12.896], [6.166, 9.104, 7.662], [8.04, 3.655, 7.127], [2.211, 9.864, 14.318], [0.034, 5.056, 9.723], [8.665, 8.289, 9.392], [9.86, 1.13, 8.111], [1.098, 10.154, 13.196], [5.118, 8.04, 14.232], [0.848, 2.333, 10.102], [2.357, 2.89, 5.605], [8.06, 9.73, 9.833], [7.356, 6.088, 11.135], [6.804, 4.389, 6.317], [0.108, 2.017, 11.532], [1.598, 4.3, 7.614], [4.072, 8.091, 11.804], [5.981, 8.136, 6.354], [6.821, 1.042, 11.316], [1.528, 5.65, 5.403], [5.314, 1.187, 10.8], [9.491, 1.085, 6.524], [6.076, 3.784, 9.358], [8.904, 10.156, 6.072], [3.611, 9.394, 7.85], [0.962, 7.053, 6.085], [5.716, 8.868, 16.833], [10.102, 8.107, 10.118], [7.665, 7.14, 9.938], [0.977, 10.322, 9.635], [4.325, 1.203, 12.082], [8.09, 0.086, 11.207], [3.592, 7.412, 10.408], [8.875, 8.168, 7.798], [4.966, 9.235, 8.741], [0.256, 5.11, 8.117], [3.389, 5.815, 10.646], [10.303, 5.007, 11.333], [3.306, 9.262, 6.251], [0.974, 8.915, 10.38], [5.015, 10.433, 9.807], [8.444, 2.309, 6.304], [2.957, 6.431, 24.101], [3.29, 3.308, 16.763], [2.953, 1.182, 24.104], [5.047, 5.61, 18.222], [6.455, 8.871, 24.16], [9.86, 2.601, 20.196], [4.702, 1.221, 22.15], [3.028, 9.721, 17.335], [9.956, 5.06, 22.63], [4.705, 2.474, 23.734], [1.206, 7.723, 23.732], [4.223, 9.283, 15.684], [8.204, 7.724, 23.731], [1.307, 5.747, 15.546], [10.139, 4.238, 18.804], [9.881, 0.037, 20.359], [8.204, 1.224, 22.149], [1.206, 2.473, 23.732], [1.074, 1.482, 20.058], [2.956, 8.871, 24.163], [8.294, 1.302, 13.976], [1.207, 3.945, 22.344], [1.201, 1.222, 22.148], [2.956, 3.622, 24.161], [9.954, 6.428, 24.102], [8.202, 6.473, 22.147], [6.637, 2.677, 20.225], [4.856, 6.512, 19.987], [6.454, 6.43, 24.102], [9.956, 3.619, 24.155], [3.328, 5.26, 20.36], [2.958, 10.31, 22.635], [9.774, 9.599, 18.294], [6.455, 1.181, 24.104], [6.455, 5.06, 22.631], [10.825, 8.434, 16.735], [9.814, 5.281, 20.522], [8.338, 6.605, 20.043], [6.104, 9.439, 18.702], [8.205, 9.196, 22.344], [6.455, 10.31, 22.634], [9.956, 8.868, 24.155], [6.456, 3.622, 24.158], [8.187, 1.36, 20.042], [4.703, 6.471, 22.145], [3.77, 5.97, 13.193], [4.869, 3.277, 14.248], [4.256, 8.411, 19.351], [6.482, 5.328, 20.475], [4.705, 3.944, 22.344], [4.705, 7.722, 23.732], [4.783, 3.12, 18.72], [2.98, 7.585, 15.851], [8.206, 2.474, 23.732], [6.593, 4.155, 18.677], [4.972, 2.105, 16.801], [4.705, 9.194, 22.345], [2.883, 2.498, 20.246], [2.807, 3.992, 18.762], [4.818, 1.668, 20.13], [9.957, 10.309, 22.632], [1.209, 9.196, 22.345], [2.956, 5.059, 22.631], [8.205, 3.946, 22.343], [6.333, 0.115, 20.517], [6.655, 7.778, 19.675], [8.272, 5.312, 18.482], [7.944, 10.328, 18.571], [1.048, 0.081, 18.508], [9.956, 1.177, 24.104], [1.204, 6.47, 22.147], [8.216, 2.57, 18.212], [10.459, 4.503, 14.979], [10.236, 9.823, 14.041], [2.956, 3.64, 12.173], [1.146, 2.724, 18.43], [6.293, 3.653, 16.681], [8.37, 10.025, 14.299], [9.907, 4.108, 16.689], [1.566, 1.325, 16.374], [8.232, 2.115, 16.284], [2.849, -0.074, 20.332], [4.958, 0.681, 18.366], [9.379, 1.04, 11.212], [3.535, 2.286, 13.504], [4.437, 5.332, 15.796], [8.861, 5.698, 11.718], [8.076, 9.511, 12.441], [4.145, 0.79, 15.447], [1.289, 5.245, 18.516], [2.46, 9.061, 19.0], [9.494, 7.938, 19.18], [6.73, 1.021, 16.281], [1.216, 7.718, 15.267]]}, "run_times": ["melt and quench of 2 cells with the learned potential PET-MAD, 64 runs (166 atoms): 2,461 to 4,590 s each on 4 vCPUs (AMD EPYC, Intel Xeon).", "r²SCAN relaxation, 128 runs (166 atoms): 135 to 1,340 s each on 16 vCPUs (AMD EPYC, Intel Xeon).", "HSE06 single point, 3 runs (166 atoms): 553 to 999 s each on 16 vCPUs (AMD EPYC, Intel Xeon)."]}